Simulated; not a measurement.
{"formula": "FeZn2", "space_group": "Cmcm", "property": "electric field gradients and quadrupole couplings", "method": {"name": "r²SCAN", "program": "dft", "known_error": "In our tests on 74 crystals, none a known magnet or with a U, 83 quadrupole couplings lay typically 10% from the measured ones, but small ones can be far off, and in four salts with nearly degenerate d orbitals Fe's Mössbauer splittings were mostly 1.6 to 3 times too large."}, "notes": ["The gradients are for atoms at rest. Vzz is the tensor's principal value of largest size. A coupling is the size of eQVzz/h, for the isotope's tabulated quadrupole moment Q (Stone, IAEA, INDC(NDS)-0833, 2021). A site's number counts its element's sites in the structure's order.", "The gradients are those of the magnetic state, whose order, uneven filling of the orbitals or slight distortion can give a site a gradient or an asymmetry that the structure's symmetry forbids. Where it makes a site's atoms differ, the largest is given. An NQR line leaves out the hyperfine field of that order, which would split it.", "The remaining notes are on the crystal's structure and ground state.", "r²SCAN puts the magnetic metals Cr, Fe and Co too low in energy beside many of their compounds, so one that has been made can seem unstable, most of all where that element is among its competing phases.", "r²SCAN can give a metal moments that are too large, or that the real one lacks, and can choose the wrong order."], "caution": "Some of these results are doubtful; see the notes after them.", "structure": {"cell": {"a": 2.619, "b": 14.136, "c": 4.231}, "sites": [["Fe", "4c", 0, 0.0482, 0.25], ["Zn", "4c", 0, 0.3909, 0.25], ["Zn", "4c", 0, 0.7151, 0.25]], "relaxed_in": "r²SCAN", "starting_structure": "a calculated one from the Open Quantum Materials Database"}, "values": {"sites": {"Fe": {"Vzz_1e21_V_per_m2": 2.02, "asymmetry": 0.47}, "Zn1": {"Vzz_1e21_V_per_m2": -2.15, "asymmetry": 0.14, "Vzz_axis": "along c", "isotope": "67Zn", "quadrupole_coupling_size_MHz": 6.34, "highest_NQR_line_MHz": 1.89}, "Zn2": {"Vzz_1e21_V_per_m2": 1.04, "asymmetry": 0.33, "Vzz_axis": "along c", "isotope": "67Zn", "quadrupole_coupling_size_MHz": 3.07, "highest_NQR_line_MHz": 0.902}}}, "ground_state": {"method": "r²SCAN", "program": "dft", "energy_above_hull_meV_per_atom": 8, "magnetic_order": "ferromagnetic"}, "notes_on_the_results": {"notes": ["At Zn2, a coarser mesh of k-points changes the gradient by 6%.", "At Fe, a coarser mesh of k-points may change the gradient by up to a quarter, or by 0.04 × 10²¹ V/m² where it is small."]}, "run_times": {"this_property": ["r²SCAN single point with electric field gradients, 2 runs (6 atoms, spin-polarised): 35 s (2,496 k-points) and 79 s (5,500 k-points) on 16 vCPUs (AMD EPYC)."]}}